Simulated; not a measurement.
{"formula": "ZnSe", "crystal": "ZnSe", "space_group": "F-43m", "property": "how much a point defect lowers the lattice thermal conductivity", "of": {"defect": "Sb on Se's site", "site": "4c (0.25, 0.25, 0.25)", "charge": -1, "unpaired_electrons": 0, "guest's_distance_from_that_site_in_r²SCAN_Å": 0.01, "masses_amu": {"Sb": 121.8, "Se": 79.0}, "1e20_per_cm3_as_percent_of_the_atoms": 0.23}, "series": ["Defects on Se's site in ZnSe, at a charge of −1, as scatterers of heat", "Sb on Se's site in ZnSe, at each charge, as a scatterer of heat", "Sb on Se's site in different crystals, at a charge of −1, as a scatterer of heat"], "method": {"programs": "VASP 6.6.1 for the forces, phono3py 4.13 for three-phonon scattering and the Boltzmann equation, FourPhonon 1.3 for four-phonon scattering, and our own scripts for the sum over the three lowest branches, isotope scattering (by Tamura's formula), relaxations, force constants and T-matrix", "steps": ["The defect's spin and starting structure were taken from a separate search of ours in VASP, among several structures. By that search's energies in r²SCAN, set against HSE06's band edges, this is its stable charge for Fermi levels from 1.11 to 2.42 eV above the valence-band top, in a gap of 2.42 eV.", "It was relaxed in r²SCAN in supercells of 64 and 216 sites, and from r²SCAN's structure in HSE06 and in PBEsol in 64, each at that method's own lattice constants, in a uniform background charge. Since one k-point can distort a defect in the small supercell, r²SCAN relaxed it there with 4 symmetric ones, and the force that one alone then leaves was taken out of the other two methods' relaxations. Its distances and stretching constants are given for the large supercell in r²SCAN, and for the small one in the other two.", "In each of those, force constants were calculated for the guest and its first neighbours, and for any far-moved or spin-bearing atoms and their neighbours, by moves of ±0.02 Å, with symmetry used for equivalent atoms. In r²SCAN's small supercell that was done for the nearest 17 atoms, out to about the second neighbours, and every method takes the outer ones' part from there. HSE06 and PBEsol take the change from the small supercell to the large one from r²SCAN. Further out, to about 11 Å, the change in the force constants comes from the defect's strain and the pure crystal's third-order constants.", "Each phonon's rate of scattering is the T-matrix's, which holds to all orders for one defect in an endless crystal (after Mingo and others, 2010). It's averaged over the defect's orientations, multiplied by the concentration, and added to the phonon's other rates. A rate that is given for a frequency is a weighted mean over the phonons within about 12% of it, each scaled to it as the fourth power (or within about 20% and as the square, for the pure crystal's). So near a sharp resonance it can be far from the rate at that very frequency. Mass and bonds interfere, so their separate parts don't add up to the whole. A resonance here is a frequency at which one scattering channel's phase shift rises through an odd multiple of π/2, where that channel scatters as strongly as it can. It may be sharp or very broad, and is counted only if the shift goes on by at least 0.1π before it falls back. The shifts are found with the crystal's spectrum smoothed over about 0.2% of its highest frequency, so a resonance that needs a sharper feature of that spectrum, such as a flat band's edge, isn't counted. In 200 tests on coarser grids of frequencies and wavevectors, 96% gave the same result within 3%. In the others the lowest resonance moved by up to 60%, or was found on only one grid.", "The pure crystal was relaxed in each method, at 0 K and with no thermal expansion. HSE06's was relaxed in r²SCAN with the hybrid's change in the forces and stress added, as found in a supercell of 64 atoms.", "Its harmonic force constants come from moving each atom by ±0.02 Å, in r²SCAN in a supercell of 216 atoms. HSE06's and PBEsol's are those, plus the method's own difference from r²SCAN in 64 atoms. Each supercell has one k-point, away from Γ, and a cutoff of 420 eV. The dipoles' long-range part has VASP's Born charges in PBEsol, and the electronic permittivity in r²SCAN from our DFT code. It's multiplied by 1.04 in HSE06 and 0.86 in PBEsol, as fitted to their distant force constants.", "Its third- and fourth-order constants were fitted to the forces in small, randomly shaken supercells, in r²SCAN and in PBEsol. HSE06 has no fit of its own. It takes r²SCAN's, with the third order multiplied by 0.97, the ratio of the two methods' cubic forces in one shaken supercell.", "The conductivity is the lattice's alone, with three-phonon, four-phonon and natural isotope scattering, and is a mean over directions unless one is named. Relaxation times were summed over a mesh of 29,791 wavevectors, except in the three lowest branches, which our own script summed over 6,000 distinct ones that crowd towards Γ. There the three- and four-phonon rates are interpolated, with the three-phonon ones near Γ calculated on meshes two and four times as fine. For longer waves than were calculated, both are taken to fall as the square of the frequency. What the full solution of the Boltzmann equation adds to the relaxation times' result was taken from a mesh of 9,261 wavevectors, and the tunnelling between branches was added."], "known_error": "This method missed our pass mark against measurements at 300 K. For 11 impurities that give few free carriers, r²SCAN's added thermal resistivity is typically off by a factor of 1.6, either way, where the mark was 1.5. The worst three are off by 2.5 to 3, and the conductivity itself typically by 22%. Of 21 pairs of their samples that differ clearly, 15 are in the right order. A twelfth impurity gave no result. It's much worse for dopants that give free carriers. For five in Si, 3C-SiC and GaN, the measured added resistivity is typically four times r²SCAN's, and can be far more, probably because the carriers' own scattering is left out. So these values aren't those of a crystal with that many free carriers. The change in the force constants is cut off beyond the nearest atoms, in every method alike. Against r²SCAN's own forces for a frozen sound wave, on ten dopants, that put the bonds' part of the scattering off by about 10% in the middle of the acoustic band, and by a typical factor of 1.5 (2.7 at worst) at the lowest frequencies tested, either way. Against published calculations of 12 defects, r²SCAN's added resistivity is within 40% for nine. For three shallow dopants it's about two to four times smaller than theirs, which we haven't explained."}, "results": {"r²SCAN": {"mean_conductivity_at_300_K_without_free_carriers_W_per_m_K": {"pure": 18.6, "1e17 per cm³": 18.6, "1e18 per cm³": 18.6, "1e19 per cm³": 18.3, "1e20 per cm³": 16.0, "1e21 per cm³": 10.1}, "defects_per_cm3_that_lower_it_by": {"a tenth": 6.4e+19, "half": "over 1e21"}, "with_1e20_defects_per_cm3": {"fall_at_300_K_percent": 14, "added_thermal_resistivity_at_300_K_m_K_per_kW": 8.8, "conductivity_at_300_K_with_part_of_the_scattering_W_per_m_K": {"the change of mass alone": 17.7, "the change of the bonds alone": 17.0}, "other_conductivities_W_per_m_K": {"at 200 K": {"pure": 30.1, "with_defects": 24.1}, "at 400 K": {"pure": 13.2, "with_defects": 11.8}, "at 600 K": {"pure": 8.05, "with_defects": 7.53}, "with boundaries that limit free paths to 20 nm, at 300 K": {"pure": 4.23, "with_defects": 3.74}, "with boundaries that limit free paths to 100 nm, at 300 K": {"pure": 8.59, "with_defects": 7.27}, "with boundaries that limit free paths to 1000 nm, at 300 K": {"pure": 14.4, "with_defects": 12.1}}, "below_which_half_of_the_heat_is_carried_by_relaxation_times_at_300_K": {"frequency_THz": {"pure": 1.4}, "free_path_nm": {"pure": 110}}, "mean_scattering_rates_of_phonons_at_300_K_per_ns": {"0.5 THz": {"by_the_defects": 0.019, "by_their_mass_alone": 0.0078, "by_their_bonds_alone": 0.0095, "in_the_pure_crystal": 4.4}, "1 THz": {"by_the_defects": 0.55, "by_their_mass_alone": 0.18, "by_their_bonds_alone": 0.23, "in_the_pure_crystal": 9.2}, "1.5 THz": {"by_the_defects": 10, "by_their_mass_alone": 1.9, "by_their_bonds_alone": 3.7, "in_the_pure_crystal": 32}, "2 THz": {"by_the_defects": 45, "by_their_mass_alone": 6.2, "by_their_bonds_alone": 31, "in_the_pure_crystal": 72}}}, "lowest_resonance": "none up to 3.7 THz, below which over 90% of the pure crystal's heat is carried", "the_guest's_neighbours": [{"to": "4 Zn", "distance_Å": 2.51, "stretching_constant_eV_per_Å2": 7.1}], "Se's_neighbours_in_the_pure_crystal": [{"to": "4 Zn", "distance_Å": 2.45, "stretching_constant_eV_per_Å2": 3.9}], "principal_stiffnesses_against_moving_that_atom_alone_eV_per_Å2": {"Sb": [12.1, 12.1, 12.1], "Se in the pure crystal": [8.8, 8.8, 8.8]}}, "HSE06": {"mean_conductivity_at_300_K_without_free_carriers_W_per_m_K": {"pure": 17.9, "1e17 per cm³": 17.9, "1e18 per cm³": 17.8, "1e19 per cm³": 17.5, "1e20 per cm³": 15.3, "1e21 per cm³": 9.51}, "defects_per_cm3_that_lower_it_by": {"a tenth": 6.2e+19, "half": "over 1e21"}, "with_1e20_defects_per_cm3": {"fall_at_300_K_percent": 14, "added_thermal_resistivity_at_300_K_m_K_per_kW": 9.4, "conductivity_at_300_K_with_part_of_the_scattering_W_per_m_K": {"the change of mass alone": 17.0, "the change of the bonds alone": 16.2}, "other_conductivities_W_per_m_K": {"at 200 K": {"pure": 29.0, "with_defects": 23.1}, "at 400 K": {"pure": 12.7, "with_defects": 11.4}, "at 600 K": {"pure": 7.69, "with_defects": 7.18}, "with boundaries that limit free paths to 20 nm, at 300 K": {"pure": 4.2, "with_defects": 3.71}, "with boundaries that limit free paths to 100 nm, at 300 K": {"pure": 8.48, "with_defects": 7.15}, "with boundaries that limit free paths to 1000 nm, at 300 K": {"pure": 14.0, "with_defects": 11.7}}, "below_which_half_of_the_heat_is_carried_by_relaxation_times_at_300_K": {"frequency_THz": {"pure": 1.5}, "free_path_nm": {"pure": 100}}, "mean_scattering_rates_of_phonons_at_300_K_per_ns": {"0.5 THz": {"by_the_defects": 0.02, "by_their_mass_alone": 0.0081, "by_their_bonds_alone": 0.011, "in_the_pure_crystal": 4.5}, "1 THz": {"by_the_defects": 0.57, "by_their_mass_alone": 0.19, "by_their_bonds_alone": 0.24, "in_the_pure_crystal": 9.8}, "1.5 THz": {"by_the_defects": 9.6, "by_their_mass_alone": 1.9, "by_their_bonds_alone": 3.5, "in_the_pure_crystal": 32}, "2 THz": {"by_the_defects": 44, "by_their_mass_alone": 6.3, "by_their_bonds_alone": 31, "in_the_pure_crystal": 69}}}, "lowest_resonance": "none up to 3.7 THz, below which over 90% of the pure crystal's heat is carried", "the_guest's_neighbours": [{"to": "4 Zn", "distance_Å": 2.51, "stretching_constant_eV_per_Å2": 7.0}], "Se's_neighbours_in_the_pure_crystal": [{"to": "4 Zn", "distance_Å": 2.47, "stretching_constant_eV_per_Å2": 3.8}], "principal_stiffnesses_against_moving_that_atom_alone_eV_per_Å2": {"Sb": [11.9, 11.9, 11.9], "Se in the pure crystal": [8.6, 8.6, 8.6]}}, "PBEsol": {"mean_conductivity_at_300_K_without_free_carriers_W_per_m_K": {"pure": 18.7, "1e17 per cm³": 18.7, "1e18 per cm³": 18.6, "1e19 per cm³": 18.3, "1e20 per cm³": 16.2, "1e21 per cm³": 10.4}, "defects_per_cm3_that_lower_it_by": {"a tenth": 7e+19, "half": "over 1e21"}, "with_1e20_defects_per_cm3": {"fall_at_300_K_percent": 13, "added_thermal_resistivity_at_300_K_m_K_per_kW": 8.1, "conductivity_at_300_K_with_part_of_the_scattering_W_per_m_K": {"the change of mass alone": 17.8, "the change of the bonds alone": 17.2}, "other_conductivities_W_per_m_K": {"at 200 K": {"pure": 30.5, "with_defects": 24.8}, "at 400 K": {"pure": 13.2, "with_defects": 11.9}, "at 600 K": {"pure": 7.96, "with_defects": 7.48}, "with boundaries that limit free paths to 20 nm, at 300 K": {"pure": 3.87, "with_defects": 3.46}, "with boundaries that limit free paths to 100 nm, at 300 K": {"pure": 7.84, "with_defects": 6.77}, "with boundaries that limit free paths to 1000 nm, at 300 K": {"pure": 13.8, "with_defects": 11.7}}, "below_which_half_of_the_heat_is_carried_by_relaxation_times_at_300_K": {"frequency_THz": {"pure": 1.2}, "free_path_nm": {"pure": 190}}, "mean_scattering_rates_of_phonons_at_300_K_per_ns": {"0.5 THz": {"by_the_defects": 0.026, "by_their_mass_alone": 0.0087, "by_their_bonds_alone": 0.015, "in_the_pure_crystal": 3.9}, "1 THz": {"by_the_defects": 0.77, "by_their_mass_alone": 0.21, "by_their_bonds_alone": 0.36, "in_the_pure_crystal": 8.0}, "1.5 THz": {"by_the_defects": 21, "by_their_mass_alone": 2.8, "by_their_bonds_alone": 9.2, "in_the_pure_crystal": 42}, "2 THz": {"by_the_defects": 47, "by_their_mass_alone": 5.8, "by_their_bonds_alone": 37, "in_the_pure_crystal": 100}}}, "lowest_resonance": "none up to 3.6 THz, below which over 90% of the pure crystal's heat is carried", "the_guest's_neighbours": [{"to": "4 Zn", "distance_Å": 2.5, "stretching_constant_eV_per_Å2": 7.1}], "Se's_neighbours_in_the_pure_crystal": [{"to": "4 Zn", "distance_Å": 2.44, "stretching_constant_eV_per_Å2": 4.1}], "principal_stiffnesses_against_moving_that_atom_alone_eV_per_Å2": {"Sb": [11.7, 11.7, 11.7], "Se in the pure crystal": [8.8, 8.8, 8.8]}}}, "agreement": "At 300 K, 1e20 of these defects per cm³ lower the mean conductivity by 14% in r²SCAN, 14% in HSE06 and 13% in PBEsol. So the methods agree closely on the added resistivity, whose largest value is 1.17 times the smallest. Beside that of the Se that it replaces, the guest's mean stiffness is 38% higher in r²SCAN, 38% higher in HSE06 and 34% higher in PBEsol. In every method the change of the bonds alone scatters more than that of mass. None of them has a resonance in the range that was searched.", "structure": {"host": {"cell_in_Å": {"r²SCAN": {"a": 5.667}, "HSE06": {"a": 5.701}, "PBEsol": {"a": 5.64}}, "sites_in_r²SCAN": [["Zn", "4a", 0.0, 0.0, 0.0], ["Se", "4c", 0.25, 0.25, 0.25]], "starting_structure": "a measured one from the Crystallography Open Database"}, "the_guest's_place_in_r²SCAN_as_fractions_of_the_cell": [0.249, 0.249, 0.25], "nearby_atoms_in_r²SCAN_in_Å_from_the_guest_with_x_along_a_and_y_in_the_plane_of_a_and_b": [["Sb", 0.0, 0.0, 0.0], ["Zn", -1.45, -1.45, -1.45], ["Zn", 1.45, 1.45, -1.45], ["Zn", 1.45, -1.45, 1.45], ["Zn", -1.45, 1.45, 1.45], ["Se", -2.87, -2.87, -0.01], ["Se", 2.88, 2.88, -0.01], ["Se", -2.87, 0.0, -2.88], ["Se", 0.01, 2.88, -2.87], ["Se", 2.88, -0.01, 2.88], ["Se", 0.01, -2.87, 2.88], ["Se", 2.88, -2.87, 0.01], ["Se", 0.0, -2.87, -2.88], ["Se", 2.88, 0.01, -2.87], ["Se", -2.87, 2.88, 0.01], ["Se", -2.87, 0.01, 2.88], ["Se", -0.01, 2.88, 2.88]]}, "notes": {"on all the methods": ["These values are for this defect alone, spread at random, with no clusters or precipitates. The higher concentrations may be far more than the crystal can dissolve.", "A charged defect comes with free carriers or with other defects that balance its charge, and their own scattering is left out, as is any heat that carriers conduct. For a shallow dopant, the free carriers can scatter more than the dopant does.", "The charge's pull on the ions is included only within the supercell. In 16 tests in r²SCAN, carrying it on to 11 Å by Coulomb's law typically raised the added resistivity by about 10% (from −4 to +21%), so it's probably a little low here, unless other charges screen that pull. The rates at the lowest frequencies typically rose by half, and at most nearly threefold, while some others fell. In 56 more tests it moved the lowest resonance by over 10% in about a tenth, and at most by a factor of two.", "Spin–orbit coupling is left out.", "In r²SCAN, the added resistivity at 1e20 per cm³ changes by 1.7% without the finest mesh of wavevectors, by relaxation times, and by 22% if the second neighbours' own force constants come from the strain alone. So the change in the bonds reaches far, and some of it probably lies beyond the atoms that were moved.", "The pure crystal's own force constants and scattering rates were calculated once beforehand, in 722 core-hours, which the runs below leave out.", "VASP prints its BRMIX warning once in a charged cell's first, rough run, since that starts from neutral atoms' density. That one is harmless."]}, "run_times": ["r²SCAN relaxation in VASP, 3 runs (64 to 216 atoms): 1,446 to 8,055 s each on 32 vCPUs (AMD EPYC, Intel Xeon).", "r²SCAN relaxation in VASP (64 atoms): 142 s on 16 vCPUs (AMD EPYC).", "r²SCAN force constants in VASP, 2 runs (64 atoms): 535 to 1,349 s each on 16 vCPUs (AMD EPYC).", "the change in the force constants, and the supercell's stability, 8 runs: 1 to 2 s each on 4 vCPUs (AMD EPYC).", "r²SCAN force constants in VASP, 2 runs (216 atoms): 5,409 to 6,945 s each on 32 vCPUs (AMD EPYC, Intel Xeon).", "the T-matrix, and the Boltzmann equation in phono3py, 3 runs: 282 to 332 s each on 16 vCPUs (Intel Xeon).", "the scattering's phase shifts, for any resonances, 3 runs: 99 to 109 s each on 16 vCPUs (Intel Xeon).", "HSE06 relaxation in VASP (64 atoms): 796 s on 32 vCPUs (AMD EPYC).", "HSE06 force constants in VASP, 2 runs (64 atoms): 1,165 to 1,435 s each on 32 vCPUs (AMD EPYC, Intel Xeon).", "PBEsol relaxation in VASP (64 atoms): 157 s on 16 vCPUs (Intel Xeon).", "PBEsol force constants in VASP (64 atoms): 500 s on 16 vCPUs (AMD EPYC)."]}